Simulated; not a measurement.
{"formula": "Na2SiO2(OH)2·4H2O", "space_group": "P-1", "property": "point defect", "of": {"defect": "interstitial O"}, "method": {"name": "r²SCAN+rVV10 supercell at one k-point, searched from several starting structures in PBEsol, corrected for its size, and set against HSE06's band edges", "program": "VASP 6.6.1, with our DFT code for the band edges and the permittivity, and pydefect 0.10.1 for the correction"}, "notes": ["Charges from +2 to −2 were calculated, in a supercell of 126 atoms whose images lie 9.5 Å apart. There, at one mean-value k-point, away from Γ, VASP relaxed 17 defect structures with PBEsol, and then, with r²SCAN+rVV10, the best at each charge that the defect held. A relaxation stops, often at its first step in the second functional, once it is predicted to gain under 4 meV more in the first or 8 meV in the second, and that gain is counted. One that runs out of steps may have up to 50 meV left. The size correction (after Kumagai and Oba) uses a static permittivity of 4.3 to 5.3 by axis.", "Each charge's spin was chosen at a k-point that splits degenerate levels, and in PBEsol unless another came close there, so a higher one may be the true one. Only its likeliest places were calculated, so a lower one may have been missed. Only the nearest neighbours are listed, so longer bonds may be left out.", "The remaining notes are on the crystal's structure and ground state.", "The gap in r²SCAN+rVV10 is typically 20 to 30% too narrow, by our tests."], "caution": "Some of these results are doubtful; see the notes after them.", "values": {"stable_charges": null, "transition_levels": null, "formation_energy_with_fermi_level_at_valence_band_top_eV": null, "formation_energy_with_fermi_level_in_mid_gap_eV": null}, "structure": {"cell": {"a": 6.593, "b": 7.843, "c": 8.425, "alpha": 108.71, "beta": 98.05, "gamma": 105.1}, "sites": [["Na", "2i", 0.129, 0.3133, 0.1612], ["Na", "2i", 0.3168, 0.5429, 0.6502], ["H", "2i", 0.0062, 0.8437, 0.2143], ["H", "2i", 0.0703, 0.7697, 0.5797], ["H", "2i", 0.1395, 0.1671, 0.4131], ["H", "2i", 0.1533, 0.469, 0.8915], ["H", "2i", 0.2488, 0.1908, 0.8454], ["H", "2i", 0.2821, 0.9181, 0.4399], ["H", "2i", 0.2912, 0.6869, 0.9879], ["H", "2i", 0.3846, 0.6795, 0.4051], ["H", "2i", 0.422, 0.139, 0.0422], ["H", "2i", 0.4586, 0.68, 0.2385], ["Si", "2i", 0.4699, 0.0359, 0.2667], ["O", "2i", 0.0868, 0.2745, 0.4215], ["O", "2i", 0.1286, 0.2398, 0.8729], ["O", "2i", 0.1722, 0.5959, 0.8868], ["O", "2i", 0.2598, 0.9761, 0.3511], ["O", "2i", 0.3254, 0.8167, 0.5766], ["O", "2i", 0.3847, 0.1541, 0.1551], ["O", "2i", 0.4198, 0.5964, 0.3032], ["O", "2i", 0.4876, 0.1483, 0.857]], "relaxed_in": "r²SCAN+rVV10", "starting_structure": "a calculated one from the Materials Project"}, "ground_state": {"method": "r²SCAN+rVV10", "program": "our DFT code", "energy_above_hull_meV_per_atom": 3, "magnetic_order": "none"}, "notes_on_the_results": {"notes": ["The band edges are HSE06's, by our DFT code, 6.4 eV apart. Aligned by the mean electrostatic potential, HSE06's valence-band top lies 0.78 eV below r²SCAN+rVV10's, and its conduction-band bottom 0.47 eV above r²SCAN+rVV10's, whose gap is 5.16 eV with the supercell's settings. Unless it is said below, a deep level stays put while those edges move, so its depth changes by that edge's shift.", "The defect's levels aren't settled, since at a charge of +2 a run didn't finish or didn't settle.", "The study goes on without counting those runs of the defect, so none of the numbers below is settled. As the Fermi level rises through the gap, the defect's charge goes from +2 to +1, then 0, then −1, then −2. (+2/+1) lies 0.95 eV above the valence-band top and 5.45 eV below the conduction-band bottom. (+1/0) lies 2.20 eV above the valence-band top and 4.21 eV below the conduction-band bottom. (0/−1) lies 3.30 eV above the valence-band top and 3.11 eV below the conduction-band bottom. (−1/−2) lies 3.51 eV above the valence-band top and 2.90 eV below the conduction-band bottom.", "At a charge of −2, it has 1 H at 1.00 Å, and one H atom has moved 1.2 Å towards it. At a charge of −1, with one unpaired electron and 94% of the atoms' spin on two O, it has 2 H at 1.38 to 1.58 Å and 1 Si at 1.71 Å, and one O atom has moved 1.1 Å away from it. At a charge of 0, it has 1 H at 1.28 Å and 1 O at 1.48 Å, and one H atom has moved 1.1 Å towards it. At a charge of +1, with one unpaired electron and 98% of the atoms' spin on two O, it has 1 O at 1.34 Å and 1 H at 1.61 Å, and 4 H atoms have moved 0.7 to 0.9 Å off their sites. At a charge of +2, with two unpaired electrons and 95% of the atoms' spin on two O, it has 1 O at 1.23 Å, and 3 H atoms have moved 0.8 to 0.9 Å off their sites.", "Formation energy, not settled: 2.59 eV with the Fermi level in mid-gap (−0.57 eV at the valence-band top and −3.42 eV at the conduction-band bottom), under the conditions of growth that favour the defect most, with a chemical potential, counted from the element at 0 K, of −1.10 eV for O, in equilibrium with O₂ gas at 1000 K and 1 bar. Under the conditions that favour it least, it costs 0.74 eV more. Where the energy is below zero, the defect would form until it had moved the Fermi level. These energies put the crystal 3 meV per atom above its competing phases of other formulas, which is within the functional's error, so it is taken as level with them, which narrows the chemical potentials' range or fixes them.", "At a charge of −1 the defect can capture a hole from the valence-band top, which frees 3.30 eV. Its luminescence isn't settled, since its levels aren't, so these numbers are only for information. The atoms then rearrange, by 14.2 amu^½ Å in mass-weighted distance, and give 2.63 eV to phonons, so the emission peaks at 0.67 eV. Of that relaxation, 0.38 eV is the correction for the cell's size, mostly for the ions' polarisation beyond it. The motion and its forces are only those within the cell. An atom moves by 1.5 Å or more, so that distance is too long if a like site lies nearer. By the forces that set off that motion, the phonons' mean energy is 74 meV, and so the Huang–Rhys factor is 36. That makes the band 1.04 eV wide at half its height in the cold, and 1.10 eV at 300 K. The two states' parabolas cross 0.04 eV up, which is the classical barrier to capture without light. Any error in HSE06's gap passes into these energies.", "At a charge of +2 at least one starting structure didn't settle, or rearranged the whole cell, and is left out."], "on_the_method": {"known_error": "This sort of defect wasn't checked systematically, but donors' levels deeper than 0.1 eV were 0.4 eV from measured ones on average, and anion vacancies' 0.6 eV; formation energies were 0.5 eV off for Schottky and Frenkel pairs, nearly all in halides, and a like calculation of neutral oxygen vacancies was 0.8 eV off."}}, "run_times": {"this_property": ["Our DFT code, r²SCAN single point, 2 runs (42 atoms): 7 s (36 k-points) and 17 s (120 k-points) on 16 vCPUs (AMD EPYC).", "Our DFT code, r²SCAN single point with band energies, 2 runs (42 atoms, 36 k-points): 11 s (bands at 30 k-points) and 21 s (bands at 145 k-points) on 16 vCPUs (AMD EPYC).", "Our DFT code, HSE06 single point with band energies (42 atoms, 18 k-points, bands at 1 k-point): 1.7 min on 16 vCPUs (AMD EPYC).", "Our DFT code, r²SCAN single point with band energies (42 atoms, 60 k-points, bands at 4 k-points): 26 s on 16 vCPUs (AMD EPYC).", "Our DFT code, r²SCAN DFPT Γ-point phonons, permittivity and Born charges with their ground state (42 atoms, 36 k-points, further k-points of its own for the field's response): 87 s on 16 vCPUs (AMD EPYC).", "pydefect, finite-size charge corrections, 22 runs: 2 to 4 s each on 4 vCPUs, summing to 67 s.", "Its runs, timed or not, include those on the perfect crystal, and any on an element, but not those behind its hull of competing phases."]}}